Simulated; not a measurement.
{"formula": "Sr3Ta6Si4O26", "space_group": "P-62m", "property": "phonon spectrum", "method": {"name": "harmonic phonons by finite displacements in r²SCAN", "program": "The DFT code for the forces and phonopy 4.13 for the interpolation, with our own scripts for the force constants and sums", "known_error": "In our tests of r²SCAN on insulators without moments, the highest optical frequency at Γ, without any longitudinal shift, was typically 1.3% from the measured one (91 crystals) and the entropy at 298 K 1.2% (62), with nine in ten within about 6 and 4%, but one soft polar mode was 30% too low."}, "notes": ["The force constants are from frozen waves at 4 distinct wavevectors, on a superlattice that is at least 15 Å across.", "The LO–TO splitting is from Born charges and ε∞ found by perturbation theory with r²SCAN.", "The optical frequencies at Γ are without the shift of the longitudinal modes.", "The sums over the modes are given whether or not the crystal survives to each temperature, and leave out anharmonicity and thermal expansion.", "An instability between the calculated wavevectors could be missed, as could a weak one to a uniform strain.", "The Debye temperature is that of a Debye spectrum with the same mean frequency, and can lie far from the usual one, which rests on the sound waves.", "The dispersion's lines are in the reciprocal axes of the conventional cell, and run from Γ up to the wave that doubles the primitive cell. A point with * is interpolated, which is least sure for the lowest branches, and can make a real mode imaginary. At ζ = 0 the longitudinal modes have their shift for that direction. Only the lowest and the highest modes are listed, and … stands for the rest.", "The values leave out spin–orbit coupling.", "The remaining notes are on the crystal's structure and ground state.", "In a wide-gap oxide of Ti, V, Nb, Ta, Mo or W, the gap in r²SCAN is typically 0 to 15% below the measured edge of absorption, by our tests."], "values": {"has_imaginary_modes": false, "highest_frequency_cm-1": 1200, "optical_frequencies_at_gamma_cm-1": [44, 45, 45, 64, 64, 71, 71, 75, 75, 79, 82, 82, 83, 89, 89, 93, 100, 121, 121, 129, 131, 139, 143, 143, 152, 158, 158, 173, 182, 182, 182, 188, 214, 214, 226, 226, 233, 239, 240, 240, 245, 246, 246, 253, 253, 270, 270, 273, 279, 279, 296, 296, 300, 300, 315, 315, 316, 316, 320, 320, 373, 373, 384, 384, 387, 393, 393, 393, 394, 403, 427, 429, 429, 437, 437, 438, 494, 501, 508, 508, 518, 518, 525, 525, 551, 551, 555, 555, 567, 627, 633, 633, 644, 724, 739, 756, 756, 861, 861, 890, 917, 917, 924, 924, 943, 1005, 1009, 1032, 1035, 1035, 1037, 1037, 1148, 1158], "highest_longitudinal_frequency_at_gamma_cm-1": 1199, "frequencies_at_zone_boundary_cm-1": {"M": [35, 40, 42, 44, 56, 58, 61, 67, 68, 77, 77, 84, 84, 89, 92, 95, 96, 102, 116, 116, 123, 125, 132, 138, 139, 147, 152, 153, 160, 164, 164, 167, 172, 174, 184, 188, 197, 205, 222, 227, 232, 234, 246, 249, 256, 257, 259, 273, 276, 277, 285, 288, 290, 291, 302, 303, 307, 308, 310, 316, 323, 333, 351, 359, 375, 388, 393, 393, 396, 398, 400, 412, 424, 427, 429, 433, 434, 438, 451, 491, 498, 501, 506, 512, 521, 521, 534, 546, 552, 554, 561, 564, 631, 635, 635, 649, 728, 733, 764, 817, 860, 866, 878, 917, 924, 932, 939, 994, 1009, 1019, 1026, 1030, 1034, 1038, 1072, 1151, 1154], "A": [40, 40, 43, 57, 57, 73, 73, 75, 81, 81, 81, 81, 83, 88, 91, 112, 112, 117, 117, 120, 120, 127, 138, 138, 146, 155, 155, 159, 159, 170, 170, 173, 190, 197, 197, 202, 207, 207, 223, 224, 225, 225, 228, 228, 231, 249, 267, 267, 279, 279, 292, 293, 296, 296, 306, 306, 306, 321, 321, 328, 328, 355, 355, 360, 367, 367, 377, 386, 392, 392, 400, 400, 410, 410, 411, 418, 418, 421, 429, 516, 516, 519, 519, 536, 536, 539, 542, 542, 575, 610, 610, 631, 631, 633, 639, 703, 706, 805, 805, 823, 823, 863, 881, 919, 919, 922, 922, 947, 1006, 1006, 1031, 1032, 1032, 1038, 1038, 1153, 1200], "L": [53, 57, 58, 63, 69, 70, 71, 75, 76, 80, 87, 88, 93, 93, 104, 104, 109, 118, 122, 132, 138, 139, 140, 143, 147, 154, 156, 166, 170, 171, 172, 173, 176, 179, 192, 194, 194, 207, 207, 214, 221, 227, 228, 246, 251, 258, 262, 264, 274, 277, 290, 292, 294, 304, 308, 313, 317, 318, 320, 329, 347, 352, 352, 356, 357, 382, 383, 387, 388, 393, 402, 404, 405, 408, 412, 422, 424, 428, 430, 512, 512, 515, 517, 526, 528, 537, 542, 558, 565, 611, 611, 632, 633, 637, 643, 704, 705, 776, 810, 815, 828, 850, 852, 919, 922, 939, 945, 975, 998, 1016, 1031, 1032, 1033, 1036, 1049, 1163, 1172]}, "dispersion_cm-1": {"(ζ, 0, 0)": {"ζ = 0": [0, 0, 0, 44, 45, 45, 64, 71, 71, 74, 75, 79, 82, 82, 82, 83, 89, 93, 96, 100, "…", 1035, 1035, 1037, 1072, 1148, 1158], "ζ = 1/4*": [29, 36, 41, 44, 45, 57, 60, 65, 72, 75, 75, 77, 82, 82, 86, "…", 1035, 1038, 1073, 1149, 1157], "ζ = 1/2": [35, 40, 42, 44, 56, 58, 61, 67, 68, 77, 77, 84, 84, 89, 92, "…", 1034, 1038, 1072, 1151, 1154]}, "(ζ, ζ, 0)": {"ζ = 0": [0, 0, 0, 44, 45, 45, 64, 71, 71, 74, 75, 79, 82, 82, 82, 83, 89, 93, 96, 100, "…", 1035, 1035, 1037, 1072, 1148, 1158], "ζ = 1/3*": [42, 42, 43, 49, 49, 55, 63, 63, 64, 64, 69, 89, 89, 91, 97, 100, 100, 102, 109, 109, 125, 142, "…", 1024, 1024, 1032, 1035, 1035, 1067, 1153, 1153], "ζ = 1/2": [35, 40, 42, 44, 56, 58, 61, 67, 68, 77, 77, 84, 84, 89, 92, "…", 1034, 1038, 1072, 1151, 1154]}, "(0, 0, ζ)": {"ζ = 0": [0, 0, 0, 44, 45, 45, 64, 64, 71, 71, 75, 75, 79, 82, 82, 89, 89, 93, 100, 106, 121, 121, 129, 131, "…", 1032, 1035, 1035, 1037, 1037, 1148, 1199], "ζ = 1/4*": [29, 29, 44, 60, 63, 63, 71, 71, 74, 74, 78, 81, 81, 87, 94, 94, 96, 106, 106, 114, 118, 126, 126, "…", 1032, 1033, 1033, 1038, 1038, 1151, 1200], "ζ = 1/2": [40, 40, 43, 57, 57, 73, 73, 75, 81, 81, 81, 81, 83, 88, 91, 112, 112, 117, 117, 120, 120, 127, 138, 138, "…", 1031, 1032, 1032, 1038, 1038, 1153, 1200]}}, "density_of_states": {"bin_width_cm-1": 100, "percent_of_modes": [13, 17, 15, 14, 7, 10, 4, 3, 4, 4, 6, 2]}, "mean_frequency_cm-1": 406, "mean_frequency_by_element_cm-1": {"Sr": 89, "Ta": 181, "Si": 607, "O": 464}, "debye_temperature_of_the_mean_frequency_K": 779, "widest_gap_cm-1": 75, "branch_groups": [{"branches": 79, "range_cm-1": [0, 451], "kinetic_energy_percent": {"O": 62, "Ta": 22, "Sr": 11}}, {"branches": 24, "range_cm-1": [491, 892], "kinetic_energy_percent": {"O": 75, "Si": 23}}, {"branches": 12, "range_cm-1": [917, 1073], "kinetic_energy_percent": {"O": 78, "Si": 22}}, {"branches": 2, "range_cm-1": [1148, 1200], "kinetic_energy_percent": {"O": 82, "Si": 18}}], "zero_point_energy_meV_per_atom": 75.6, "vibrational_free_energy_meV_per_atom": {"50 K": 75, "100 K": 73, "200 K": 63, "298 K": 45, "600 K": -43, "1000 K": -213}, "vibrational_entropy_J_per_K_mol_atoms": {"50 K": 2.0, "100 K": 6.1, "200 K": 14.0, "298 K": 20.4, "600 K": 34.7, "1000 K": 46.6}, "isochoric_heat_capacity_J_per_K_mol_atoms": {"50 K": 3.8, "100 K": 8.3, "200 K": 14.5, "298 K": 18.0, "600 K": 22.4, "1000 K": 23.9}, "isochoric_specific_heat_at_298_K_J_per_g_K": 0.374, "mean_on_site_force_constant_N_per_m": {"Sr": 57, "Ta": 519, "Si": 754, "O": 283}, "rms_displacement_along_one_axis_at_298_K_Å": {"Sr": 0.125, "Ta": 0.065, "Si": 0.065, "O": 0.102}, "rms_displacement_along_one_axis_at_0_K_Å": {"Sr": 0.05, "Ta": 0.028, "Si": 0.039, "O": 0.06}, "rms_displacement_by_axis_at_298_K_Å": {"Sr": {"c": 0.11, "perpendicular to c": 0.132}, "Ta": {"c": 0.065, "perpendicular to c": 0.065}, "Si": {"c": 0.063, "perpendicular to c": 0.065}, "O": {"c": 0.09, "perpendicular to c": 0.107}}}, "structure": {"cell": {"a": 8.932, "c": 7.633}, "sites": [["Sr", "3f", 0.3993, 0, 0], ["Ta", "6i", 0.7616, 0, 0.255], ["Si", "4h", "1/3", "2/3", 0.2891], ["O", "2d", "1/3", "2/3", 0.5], ["O", "3f", 0.7848, 0, 0], ["O", "3g", 0.713, 0, 0.5], ["O", "6i", 0.187, 0, 0.2713], ["O", "12l", 0.1774, 0.6868, 0.2061]], "relaxed_in": "r²SCAN", "starting_structure": "a measured one from the Crystallography Open Database"}, "ground_state": {"method": "r²SCAN", "program": "dft", "energy_above_hull_meV_per_atom": 5, "magnetic_order": "none"}, "notes_on_the_results": {"notes": ["The zone's boundary is listed only where a wave doubles the cell. The softest mode there has 45% of its kinetic energy on O, 38% on Ta and 11% on Sr, and moves the atoms mostly perpendicular to c. O moves furthest."]}, "run_times": {"this_property": ["r²SCAN single point, 44 runs: from 46 s (39 atoms, 48 k-points) to 15 min (78 atoms, 24 k-points) on 4 vCPUs, summing to 2.3 h.", "r²SCAN single point, 41 runs: from 19 s (39 atoms, 48 k-points) to 1.8 min (78 atoms, 24 k-points) on 16 vCPUs, summing to 34 min.", "r²SCAN single point, 16 runs (78 atoms, 24 k-points): 4 s each on one H100 GPU, summing to 64 s.", "r²SCAN DFPT permittivity and Born charges with their ground state (39 atoms, 3×3×3 k-mesh, further k-points of its own for the field's response): 52 s on 16 vCPUs (AMD EPYC).", "phonopy, phonon spectrum and thermal properties from given force constants (39 atoms): 8 s on 4 vCPUs (AMD EPYC).", "phonopy, phonon density of states from given force constants (39 atoms): 3 s on 4 vCPUs (Intel Xeon).", "phonopy, phonon dispersion from given force constants (39 atoms): 3 s on 4 vCPUs (AMD EPYC).", "Together these used 18 vCPU-hours and 64 s of an H100."]}}